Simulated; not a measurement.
{"formula": "La6Ni2Al", "space_group": "Immm", "property": "orbital make-up of the electronic states", "method": {"name": "r²SCAN, with Löwdin's projections of the states", "program": "our DFT code", "known_error": "In our tests on 61 crystals, our DFT code and VASP agreed within 0.05 eV on a centre and 1 point on a share nine times in ten, but another choice of orbitals often changes a share by 10 to 60% of itself, and typically moves a centre by 0.1 eV, or by 0.3 for an early metal's d and 0.7 for a metal's p."}, "notes": ["Our DFT code projects the states on free atoms' orbitals, made orthogonal by Löwdin's method, and our own script averages over energy, so counts and shares are approximate.", "A shell's centre is the mean energy of the middle 80% of its filled states, over all its element's atoms, and its marks are the means around their 10% and 90% points. Its count includes its share of the bonds, so a formally empty shell has one too.", "Energies are from the Fermi level, and states are counted down to −12 eV, or −17 for La 5d and Al 3p. A shell may have gaps between its marks, so its centre is a mean and needn't be a level. Weight in a distant band can pull a mark far out, and the centre too.", "Densities of states are of both spins, and are converged to about 5%, except beside narrow peaks and in dips. Those at the Fermi level are averaged over about 0.1 eV, so beside a steep edge they take in its tail.", "The rest of the states lies in shells that aren't named, such as most elements' outer s, or in no orbital, as between the atoms. Most metals' empty p shells aren't projected on, so their neighbours' counts and shares take in part of that weight.", "The d shell of La is wide enough to take in part of the neighbours' states, so its weight in the filled states and at the Fermi level can be too high.", "The f shell of La is empty in the free atom, so its count is mixed in from other states, and its weight in the filled states and at the Fermi level depends much on the projection."], "structure": {"cell": {"a": 9.487, "b": 10.358, "c": 10.634}, "sites": [["La", "8l", 0, 0.306, 0.2286], ["La", "8m", 0.1869, 0, 0.1647], ["La", "8n", 0.2977, 0.3301, 0], ["Ni", "4g", 0, 0.2228, 0], ["Ni", "4i", 0, 0, 0.3621], ["Al", "2b", 0, 0.5, 0.5], ["Al", "2d", 0.5, 0, 0.5]], "relaxed_in": "r²SCAN", "starting_structure": "a calculated one from the Alexandria database"}, "values": {"filled_shells": {"La 5d": {"electrons_per_atom": 2.3, "centre_eV": -1.52, "lower_mark_eV": -3.3, "upper_mark_eV": -0.3}, "La 4f": {"electrons_per_atom": 0.2, "centre_eV": -1.36, "lower_mark_eV": -2.7, "upper_mark_eV": -0.2}, "Ni 3d": {"electrons_per_atom": 8.8, "centre_eV": -2.28, "lower_mark_eV": -2.7, "upper_mark_eV": -1.5}, "Al 3p": {"electrons_per_atom": 2.1, "centre_eV": -1.47, "lower_mark_eV": -2.9, "upper_mark_eV": -0.5}}, "states_at_the_fermi_level_per_eV_per_atom": 0.77, "mean_states_per_eV_per_atom_in_ranges_from_the_fermi_level": {"−1.5 to 0 eV": 0.92, "−0.3 to 0 eV": 0.65, "0 to 0.3 eV": 1.01, "0 to 1.5 eV": 1.46}, "shares_at_the_fermi_level_percent": {"La 5d": 65, "La 4f": 8, "Ni 3d": 7, "Al 3p": 5, "the rest": 16}, "states_at_the_fermi_level_per_eV_per_atom_of_its_element": {"La 5d": 0.75, "La 4f": 0.093, "Ni 3d": 0.23, "Al 3p": 0.31}}, "ground_state": {"method": "r²SCAN", "program": "our DFT code", "energy_above_hull_meV_per_atom": 10, "magnetic_order": "none"}, "notes_on_the_results": {"notes": ["Within 1.5 eV of the Fermi level the density of states, per eV and atom and averaged over about 0.1 eV, is highest (1.86) at +1.40 eV. Within 1.5 eV of the Fermi level it is lowest (0.62) at −0.25 eV."]}, "run_times": {"this_property": ["Our DFT code, r²SCAN single point with density of states (18 atoms, 5×5×5 k-mesh, 10×10×10 k-mesh for the density of states): 78 s on 16 vCPUs (AMD EPYC)."]}}